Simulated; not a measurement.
{"formula": "BaAg2Si2", "space_group": "P4/nmm", "property": "optical response and colour of a metal", "method": {"name": "r²SCAN", "program": "dft", "known_error": "In our tests on 21 metals, its reflectance near 633 nm missed the measured one by 4 percentage points in the median, but by 19 to 28 in copper, TiN and AuAl₂, and in an earlier test by 38 in VN."}, "notes": ["The spectrum is that of independent particles, without local fields or spin–orbit coupling. The free electrons' damping isn't calculated, but taken as 0.1 eV. The transitions between bands are smeared by 0.1 eV, and their lifetimes, which would smooth peaks and dips, are left out.", "A reflectance is a flat surface's at normal incidence, and the colour is that of its mirror reflection in daylight. They and ε are means over polarisations. The film is free-standing and has that mean ε, and the sunlight is AM1.5G. The sphere is far smaller than the wavelength, and a value for a range is a mean over photon energy. The dip is the lowest clear local minimum from 390 to 750 nm, and its place is only rough.", "r²SCAN puts the filled d bands of Ag too high, so any transitions from them begin too low, in a true metal by some tenths of an eV.", "The lowest plasmon is taken as the first energy at which ε₁ rises through zero with an ε₂ under 2, or under 5 if that zero is sharp. The strongest peak of energy loss can lie far higher. Over 8 eV ε₁ often grazes zero, so the plasmon can be many eV wide, and another zero could have counted. Its energy hasn't been tested against measurement."], "caution": "The crystal's structure or ground state is in some doubt; see the notes after the results.", "structure": {"origin_choice": 2, "cell": {"a": 4.512, "c": 10.784}, "sites": [["Ba", "2c", 0.25, 0.25, 0.2509], ["Ag", "2a", 0.75, 0.25, 0], ["Ag", "2c", 0.25, 0.25, 0.6247], ["Si", "2b", 0.75, 0.25, 0.5], ["Si", "2c", 0.25, 0.25, 0.8741]], "relaxed_in": "r²SCAN", "starting_structure": "a guess, made by putting other elements into a structure that a learned potential had relaxed, and scaling its cell"}, "values": {"unscreened_plasma_energy_of_free_electrons_eV": 5.02, "least_unscreened_plasma_energy_over_polarisations_eV": 3.6, "polarisation_of_plasmon_and_onset": "across c", "lowest_plasmon_eV": 11.82, "interband_onset_eV": null, "reflectance_percent": {"450 nm": 31, "550 nm": 46, "633 nm": 59, "650 nm": 59}, "permittivity_at_633_nm": {"ε1": -6.5, "ε2": 9.6}, "dip_in_reflectance": {"wavelength_nm": 460, "reflectance_percent": 31}, "interband_ε2": {"0.5 eV": 52, "0.75 eV": 27, "1 eV": 24, "1.25 eV": 18, "1.5 eV": 15, "2 eV": 8.7, "3 eV": 9.2, "5 eV": 6.9}, "plasmonic_quality_−ε1/ε2_at_633_nm": 0.67, "colour_CIELAB": {"L*": 75, "a*": 5, "b*": 18, "C*": 19}, "sunlight_absorbed_by_an_opaque_piece_percent": 39, "daylight_through_a_10_nm_film_percent": 48, "width_of_hyperbolic_range_eV": 0.0, "absorption_of_a_small_sphere_in_water_um2_per_um3": {"400 to 700 nm": 27, "700 to 1350 nm": 6.7}, "mean_interband_ε2_from_800_to_2500_nm": 25}, "ground_state": {"method": "r²SCAN", "program": "dft", "energy_above_hull_meV_per_atom": 154, "magnetic_order": "none"}, "notes_on_the_results": {"notes": ["The free electrons' plasma energy is 5.02 eV (5.6 across c and 3.6 along c). The plasmon is given for light polarised across c, where the crystal conducts best. That polarisation's ε₁ first rises through zero at 2.65 eV, but with an ε₂ of 6.0 that is too damped to count as a plasmon. The lowest zero that is sharp, or has little loss, is the plasmon at 11.82 eV.", "Up to 8 eV, the mean ε₂ of the transitions between bands has a local peak of 9.7 at 3.4 eV. For light polarised across c, the ε₂ of the transitions between bands is already over 1 at 0.3 eV, the lowest energy that is looked at, so no onset is given. A clear window, in which it stays under 1 just above the plasmon, is looked for only where the plasmon lies under 5 eV.", "At 633 nm, by axis, ε is −8.2 + 10i across c and −3.1 + 8.2i along c. Depending on the polarisation, it reflects 64% across c and 49% along c, a contrast of 15 points.", "Between 0.5 and 5 eV, a small sphere of it in water absorbs with its most prominent peak at 2.55 eV, where its cross-section for each volume is 34 μm² per μm³ and ε is −1.7 + 6.3i for the polarisation that absorbs most. By 5 eV that cross-section has risen further, to 65. The sphere's plasmon needs ε₁ near −3.5 and a small ε₂.", "From 3.30 eV to 5.16 eV, ε₁ is negative for one polarisation and positive for another, and that is the widest of several such stretches. But to count as hyperbolic it has to be larger in size than ε₂ in both, and no such range is 0.05 eV wide. Within that stretch it comes nearest at 4.23 eV, where ε is −1.6 + 5.9i across c and 2.1 + 7.5i along c.", "The remaining notes are on the crystal's structure and ground state.", "Another structure of this formula, one built by analogy with a form of BaAg₂Ge₂, in space group I4/mmm, lies 112 meV per atom below the crystal."]}, "run_times": {"this_property": ["r²SCAN single point with independent-particle optics (10 atoms, 256 k-points, 128-point k-mesh for the optics, 131 bands, k·p interpolation between the k-points): 1.9 min on 4 vCPUs (Intel Xeon)."]}}